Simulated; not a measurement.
{"material": "amorphous Zr₀.₈Ga₀.₂O₁.₉ on monolayer MoS₂", "family": "amorphous insulators on monolayer channels", "design": {"channel": "MoS2", "host": "Zr", "guest": "Ga", "share": 0.2, "nitrogen": 0}, "what": "band alignment of amorphous Zr₀.₈Ga₀.₂O₁.₉ and monolayer MoS₂, as the mean of 16 stacks", "method": "A stack is periodic, with one perfect trigonal prismatic sheet of 12 formula units between the two faces of a film of the insulator. The film was melted and quenched alone by the learned potential PET-MAD, with every mass set to 25 u, and four hydrogens on each face, which extra anions balance (two H₂O in an oxide). Restraints kept it within 21 Å, the anions apart, and each hydrogen on an anion near its face. That potential, with D3's dispersion, laid the sheet on the film and set the stack's height. Then r²SCAN+rVV10 relaxed its atoms for up to about eight steps at Γ, and r²SCAN at one other k-point lined up the sheet and the film's middle by the potentials at their atoms. The insulator's edges are medians over 6 cells of the glass alone, which PET-MAD quenched and r²SCAN relaxed. They are from PBE0 with 1/ε∞ of exact exchange, in one snapshot of PET-MAD's zero-point and 300 K vibrations. The sheet is cut from the 2H crystal, as r²SCAN+rVV10 relaxes that. Its edges are the free sheet's in HSE06, each moved as spin–orbit coupling moves r²SCAN's. The code is our DFT code, but for the crystal, the spin–orbit shifts and the glass's ε∞, which are VASP's. The optical permittivity is from r²SCAN in VASP.", "check_against_measurements": {"summary": "This method failed its check, against 20 barriers for holes by photoemission on MoS₂ and WS₂ of one or more layers. A change of insulator was 1.31 eV off (root mean square), where 0.5 was allowed and predicting no change gives 1.28. The values were 1.0 eV off, and the worst, one each of TiO₂ and ZnO, 2.5 eV. Three changes of channel on silica were 0.95 eV off, against 0.57. Six conduction edges by internal photoemission were from 0.4 eV too low to 1.4 eV too high. These figures are from before hydrogen was tethered to the anions in the melt. The channel's gap, which the barrier for electrons subtracts, is unchecked, as are the density, the permittivity and the bonds.", "properties": {}}, "caveats": ["The barriers rest on the dipoles of the film's faces, which the potential and the assumed amount of hydrogen set, and the standard errors leave that out. The potential feels no long-range field, and nothing keeps a film unpolarised. So a stack's barriers are for the film's middle, between faces whose own can differ by 2 eV. An insulator that is grown on a sheet may meet it quite differently, and its screening of the sheet's gap isn't included.", "A stack has a gap if r²SCAN gives it over 0.3 eV at its one k-point. The others are averaged in, and the mean is unsound if they are the majority.", "By our own rule, a cell is partly crystallised if its cations' strongest Bragg peak is over half a perfect crystal's. Glassy ones have 0.15 to 0.4 of it, and some lie between.", "The hybrid's gaps of these glasses can miss those of real films by about 2 eV either way. Silica's is 9.9 eV against a measured 8.9 (Afanas'ev and Stesmans, 2000).", "The quick quench leaves defects in some films, such as molecules of water, or silicon with under four anions."], "against_photoemission": "This very pair wasn't compared. In the check's ZrO₂ on monolayer MoS₂, the barrier for holes is 1.51 eV below one group's measured value. In the check's ZrO₂ on multilayer MoS₂, the barrier for holes is 0.23 eV above one group's measured value. Those two groups' measurements conflict by about 1.7 eV, once the calculated change with thickness is allowed for. This design may miss by another amount.", "percent_of_stacks_with_a_gap": 100.0, "channel_gap_ev": 2.088, "values": {"electron_barrier_ev": 1.73, "hole_barrier_ev": 1.715, "insulator_gap_ev": 5.533, "density_g_cm3": 5.136, "optical_permittivity": 4.244}, "standard_errors_of_sampling": {"electron_barrier_ev": 0.097, "hole_barrier_ev": 0.067, "insulator_gap_ev": 0.079, "density_g_cm3": 0.064, "optical_permittivity": 0.046}, "standard_deviation_between_stacks_ev": 0.242, "with_the_glass_edges_from": {"r2scan": {"electron_barrier_ev": 1.301, "hole_barrier_ev": 0.811}, "hse06": {"electron_barrier_ev": 1.635, "hole_barrier_ev": 1.535}, "dielectric_dependent_pbe0_at_rest": {"electron_barrier_ev": 1.93, "hole_barrier_ev": 1.843}}, "partly_crystallised_but_counted_with_the_rest": {"stacks": "0 of 16", "cells_of_the_glass": "0 of 6"}, "estimate_for_four_sheets": {"how": "No such stack was calculated. Four free sheets' edges are placed by the potentials at their outermost sheet's atoms, in the monolayer's line-up. They are from a 6×6 k-mesh, which can widen the gap by about 0.1 eV.", "electron_barrier_ev": 1.738, "hole_barrier_ev": 2.255, "channel_gap_ev": 1.541}, "definitions": "The barrier for holes is the channel's valence edge less the insulator's, and that for electrons is the insulator's conduction edge less the channel's. By our own rule, the glass's valence edge passes over one filled level for every 20 anions, which in oxides usually puts it 0.2 to 0.7 eV under the highest, and with nitrogen can put it further. Its conduction edge passes over up to as many empty levels that are spread over fewer than ten atoms.", "run_times": ["r²SCAN and HSE06 on the channel in our DFT code, 2 runs (3 to 12 atoms): 8 to 30 s each on 16 vCPUs (AMD EPYC, Intel Xeon).", "melt, quench and vibrations of the glass with PET-MAD, 6 runs (116 atoms): 1,118 to 2,377 s each on 4 vCPUs (AMD EPYC, Intel Xeon).", "r²SCAN relaxation of the glass in our DFT code, 6 runs (116 atoms): 289 to 874 s each on 16 vCPUs (AMD EPYC, Intel Xeon).", "levels of the glass in our DFT code, once with HSE06 and twice with dielectric-dependent PBE0, 6 runs (116 atoms): 383 to 644 s each on 16 vCPUs (AMD EPYC, Intel Xeon).", "melt and quench of the film with PET-MAD, 16 runs (128 atoms): 2,256 to 2,701 s each on 4 vCPUs (AMD EPYC).", "relaxation of the sheet on the film with PET-MAD and D3, 16 runs (164 atoms): 298 to 764 s each on 4 vCPUs (AMD EPYC).", "r²SCAN+rVV10 relaxation of the stack in our DFT code, 16 runs (164 atoms): 52 to 127 s each on 16 vCPUs (AMD EPYC)."]}